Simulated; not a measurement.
{"formula": "AlGe", "space_group": "Cm", "property": "orbital make-up of the electronic states", "method": {"name": "r²SCAN, with Löwdin's projections of the states", "program": "our DFT code", "known_error": "In our tests on 61 crystals, our DFT code and VASP agreed within 0.05 eV on a centre and 1 point on a share nine times in ten, but another choice of orbitals often changes a share by 10 to 60% of itself, and typically moves a centre by 0.1 eV, or by 0.3 for an early metal's d and 0.7 for a metal's p."}, "notes": ["Our DFT code projects the states on free atoms' orbitals, made orthogonal by Löwdin's method, and our own script averages over energy, so counts and shares are approximate.", "A shell's centre is the mean energy of the middle 80% of its filled states, over all its element's atoms, and its marks are the means around their 10% and 90% points. Its count includes its share of the bonds, so a formally empty shell has one too.", "Energies are from the Fermi level, and states are counted down to −17 eV. A shell may have gaps between its marks, so its centre is a mean and needn't be a level. Weight in a distant band can pull a mark far out, and the centre too.", "Densities of states are of both spins, and are converged to about 5%, except beside narrow peaks and in dips. Those at the Fermi level are averaged over about 0.1 eV, so beside a steep edge they take in its tail.", "The rest of the states lies in shells that aren't named, such as most elements' outer s, or in no orbital, as between the atoms."], "values": {"filled_shells": {"Al 3p": {"electrons_per_atom": 1.8, "centre_eV": -4.65, "lower_mark_eV": -10.3, "upper_mark_eV": -1.3}, "Ge 4s": {"electrons_per_atom": 1.3, "centre_eV": -8.63, "lower_mark_eV": -11.1, "upper_mark_eV": -3.4}, "Ge 4p": {"electrons_per_atom": 2.9, "centre_eV": -3.19, "lower_mark_eV": -7.0, "upper_mark_eV": -0.9}}, "states_at_the_fermi_level_per_eV_per_atom": 0.19, "mean_states_per_eV_per_atom_in_ranges_from_the_fermi_level": {"−1.5 to 0 eV": 0.29, "−0.3 to 0 eV": 0.2, "0 to 0.3 eV": 0.19, "0 to 1.5 eV": 0.28}, "shares_at_the_fermi_level_percent": {"Ge 4p": 66, "Al 3p": 20, "Ge 4s": 8, "the rest": 7}, "states_at_the_fermi_level_per_eV_per_atom_of_its_element": {"Al 3p": 0.074, "Ge 4s": 0.028, "Ge 4p": 0.24}}, "structure": {"cell": {"a": 7.966, "b": 2.996, "c": 7.961, "beta": 118.74}, "sites": [["Al", "2a", 0, 0, 0], ["Al", "2a", 0.0398, 0, 0.4798], ["Ge", "2a", 0.1961, 0, 0.8349], ["Ge", "2a", 0.6822, 0, 0.314]], "relaxed_in": "r²SCAN", "starting_structure": "a calculated one from the Alexandria database"}, "ground_state": {"method": "r²SCAN", "program": "our DFT code", "energy_above_hull_meV_per_atom": 92, "magnetic_order": "none"}, "notes_on_the_results": {"notes": ["Within 1.5 eV of the Fermi level the density of states, per eV and atom and averaged over about 0.1 eV, is highest (0.49) at the lower end of that range. Within 1.5 eV of the Fermi level it is lowest (0.17) at +0.35 eV."]}, "run_times": {"this_property": ["Our DFT code, r²SCAN single point with density of states (4 atoms, 13×13×13 k-mesh, 24×24×24 k-mesh for the density of states): 55 s on 16 vCPUs (AMD EPYC)."]}}